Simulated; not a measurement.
{"formula": "Y3Mg3Ag2Ga", "space_group": "P-62m", "property": "orbital make-up of the electronic states", "method": {"name": "r²SCAN, with Löwdin's projections of the states", "program": "our DFT code", "known_error": "In our tests on 61 crystals, our DFT code and VASP agreed within 0.05 eV on a centre and 1 point on a share nine times in ten, but another choice of orbitals often changes a share by 10 to 60% of itself, and typically moves a centre by 0.1 eV, or by 0.3 for an early metal's d and 0.7 for a metal's p."}, "notes": ["Our DFT code projects the states on free atoms' orbitals, made orthogonal by Löwdin's method, and our own script averages over energy, so counts and shares are approximate.", "A shell's centre is the mean energy of the middle 80% of its filled states, over all its element's atoms, and its marks are the means around their 10% and 90% points. Its count includes its share of the bonds, so a formally empty shell has one too.", "Energies are from the Fermi level, and states are counted down to −12 eV, or −17 for Y 4d, Ga 4s and Ga 4p. A shell may have gaps between its marks, so its centre is a mean and needn't be a level. Weight in a distant band can pull a mark far out, and the centre too.", "Densities of states are of both spins, and are converged to about 5%, except beside narrow peaks and in dips. Those at the Fermi level are averaged over about 0.1 eV, so beside a steep edge they take in its tail.", "The rest of the states lies in shells that aren't named, such as most elements' outer s, or in no orbital, as between the atoms. Most metals' empty p shells aren't projected on, so their neighbours' counts and shares take in part of that weight.", "The d shell of Y is wide enough to take in part of the neighbours' states, so its weight in the filled states and at the Fermi level can be too high."], "values": {"filled_shells": {"Y 4d": {"electrons_per_atom": 2.2, "centre_eV": -1.6, "lower_mark_eV": -4.7, "upper_mark_eV": -0.2}, "Ag 4d": {"electrons_per_atom": 9.7, "centre_eV": -5.28, "lower_mark_eV": -5.4, "upper_mark_eV": -5.0}, "Ga 4s": {"electrons_per_atom": 1.5, "centre_eV": -6.47, "lower_mark_eV": -7.8, "upper_mark_eV": -2.7}, "Ga 4p": {"electrons_per_atom": 3.4, "centre_eV": -2.07, "lower_mark_eV": -4.4, "upper_mark_eV": -0.4}}, "states_at_the_fermi_level_per_eV_per_atom": 0.65, "mean_states_per_eV_per_atom_in_ranges_from_the_fermi_level": {"−1.5 to 0 eV": 0.59, "−0.3 to 0 eV": 0.63, "0 to 0.3 eV": 0.69, "0 to 1.5 eV": 0.64}, "shares_at_the_fermi_level_percent": {"Y 4d": 55, "Ga 4p": 13, "Ag 4d": 1, "the rest": 31}, "states_at_the_fermi_level_per_eV_per_atom_of_its_element": {"Y 4d": 1.07, "Ag 4d": 0.043, "Ga 4s": 0.011, "Ga 4p": 0.78}}, "structure": {"cell": {"a": 7.636, "c": 4.156}, "sites": [["Y", "3f", 0.4098, 0, 0], ["Mg", "3g", 0.7575, 0, 0.5], ["Ag", "2d", "1/3", "2/3", 0.5], ["Ga", "1a", 0, 0, 0]], "relaxed_in": "r²SCAN", "starting_structure": "a calculated one from the Open Quantum Materials Database"}, "ground_state": {"method": "r²SCAN", "program": "our DFT code", "energy_above_hull_meV_per_atom": 53, "magnetic_order": "none"}, "notes_on_the_results": {"notes": ["Within 1.5 eV of the Fermi level the density of states, per eV and atom and averaged over about 0.1 eV, is highest (0.92) at −0.40 eV. It stays above half of that from −0.83 to +0.38 eV. Within 1.5 eV of the Fermi level it is lowest (0.32) at the lower end of that range."]}, "run_times": {"this_property": ["Our DFT code, r²SCAN single point with density of states (9 atoms, 324 k-points, 1,600-point k-mesh for the density of states): 25 s on 16 vCPUs (AMD EPYC)."]}}